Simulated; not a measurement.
{"material": "amorphous SiO₂/largely crystalline HfO₂ with an oxide layer of 75% Sn and 25% Mg", "family": "dipole layers between amorphous silica and largely crystalline hafnia", "design": {"dopant": "Sn", "codopant": "Mg", "share": 25}, "added_cations_1e14_per_cm2": {"Mg": 1.81, "Sn": 5.44}, "method": "Learned potentials made this structure. NEP89 quenched the two films, and PET-MAD relaxed them, and then, with every mass set to 25 u, melted the middle of the stack at 5000 K, held it at 3200 K for 4.5 ps, cooled it to 1400 K in 9 ps and then to 100 K, and relaxed it. r²SCAN at 500 eV (PAW, Γ point, dipole correction) then relaxed it for up to 12 steps, towards 0.12 eV/Å. Atoms tagged 0 stayed where the potentials put them, and those tagged 2 moved as one body. The undoped stacks' and crystalline oxides' values were calculated beforehand in the DFT code, with the same PAW files. A threshold shift is the vacuum step of a blank, which is the same stack with a layer of HfO₂, less this stack's.", "check_against_measurements": "This method missed its check: for six elements, differences between mean shifts were 0.32 V off, where 0.25 was allowed and predicting no change gives 0.44. That supports a large change's direction, and not its size. The other quantities are unchecked. No measured shift was compared for Sn.", "limits": "There is no silicon channel, gate metal or fixed charge, and the layer was put at the interface by hand. The potentials have no explicit long-range electrostatics. PET-MAD's energies favour large dipoles more than r²SCAN's do, so it probably exaggerates differences between layers. The slab's free faces can set its gap. The melt's height is fixed by an assumed volume for each oxide, which the added thickness mostly repeats.", "note": "This is one small glass. Its step scatters from glass to glass by 0.6 to 1.2 V, depending on the layer, so only the mean of many is a prediction. A state's shares are as the DFT code divides it among the atoms, and another division would give other shares.", "zero_of_the_shifts": "The blank only adds HfO₂ to HfO₂, which should shift nothing, yet its vacuum step lies 0.26 ± 0.05 V from that of the stack with no layer, for an unknown cause. So the zero of these shifts is unsure by about that much, and those from the blank were mostly more negative than the measured ones. This layer's mean shift is negative from the blank and positive from the stack with no layer, so the calculation doesn't show which way it moves a threshold.", "threshold_shift_of_all_cells_V": {"mean": -0.098, "standard_error": 0.077, "cells": 116, "mean_from_the_stack_with_no_layer": 0.179}, "r2SCAN": {"vacuum_step_hafnia_less_silica_eV": -2.503, "slab_gap_eV": 2.856, "highest_filled_state_shares": {"Si": 0.02, "O": 0.97, "Hf": 0.01, "Mg": 0.0, "Sn": 0.01}, "lowest_empty_state_shares": {"Si": 0.01, "O": 0.58, "Hf": 0.07, "Mg": 0.0, "Sn": 0.33}, "threshold_shift_V": 0.976, "largest_force_left_eV_per_angstrom": 0.351, "dopants": {"Mg": {"effective_coordination_number": 4.34, "oxygen_bond_angstrom": 2.092, "share_of_its_oxygens_on_Si": 0.57, "share_of_its_oxygens_on_Hf": 0.29}, "Sn": {"effective_coordination_number": 5.11, "oxygen_bond_angstrom": 2.025, "share_of_its_oxygens_on_Si": 0.39, "share_of_its_oxygens_on_Hf": 0.79}}, "Si_O_Si_bridges": 39, "oxygens_on_one_Si": 18, "O_O_bonds": 0}, "structure_from_the_learned_potentials": {"cell_angstrom": [10.5, 10.5, 29.0], "elements": "Si Si O O Si O Si O Si Si O O O O O O Si O O Si O O Si O O O O O Si O O O O Si O O Si Si O O Si O Si Si O O Si Si O O O O O O Si O O O O O O O Si O O Si O Si Si O O Si O O O Hf Hf O Hf Hf O Hf Hf O O O O O O Hf O O O O O O O O O Hf Hf O O O Hf Hf O O O Hf O O O O Hf O Hf O O Hf Hf O Hf Hf Hf Hf O O O O O Hf O Hf O O O O O Hf O O O Hf Mg Sn O O Sn O O O Sn O Sn O O O Mg O O Sn Sn O O O", "tags": "1010111100011110001000011011000000011001111000111010100111000110000100011122122211121221221112212221211211121222212111221211212111222211212111221111111111111111111111", "positions_angstrom": [[0.226, 5.18, 11.045], [3.743, 7.962, 6.274], [7.328, 8.898, 15.892], [6.683, 7.696, 8.168], [4.16, 3.873, 16.617], [1.375, 8.03, 9.504], [5.109, 9.789, 12.28], [2.716, 5.63, 9.31], [7.82, 4.75, 7.326], [2.595, 2.684, 7.603], [5.491, 1.182, 6.44], [0.574, 9.847, 12.808], [5.215, 8.207, 12.558], [3.617, 10.252, 12.801], [5.565, 9.983, 10.728], [7.615, 5.301, 8.845], [2.109, 6.927, 8.583], [10.08, 1.79, 8.439], [6.254, 6.705, 10.632], [6.416, 6.373, 9.053], [4.412, 10.348, 8.402], [3.906, 3.559, 7.922], [4.159, 0.345, 6.866], [7.434, 6.904, 13.047], [1.122, 5.937, 16.593], [9.396, 4.462, 7.163], [6.372, 2.792, 11.639], [4.24, 1.608, 10.522], [6.806, 7.455, 6.557], [1.114, 6.364, 7.451], [6.284, 1.548, 8.936], [2.072, 2.208, 9.039], [2.573, 7.153, 5.421], [4.028, 4.717, 9.043], [5.128, 5.672, 8.39], [0.314, 3.86, 10.039], [10.241, 8.022, 9.681], [6.64, 1.864, 7.371], [7.368, 5.939, 6.301], [1.556, 5.513, 11.863], [0.702, 1.952, 14.971], [5.111, 5.662, 12.887], [10.12, 0.018, 11.686], [9.496, 8.738, 6.629], [3.752, 9.564, 5.973], [1.523, 3.654, 6.93], [4.76, 2.858, 11.43], [0.556, 2.297, 9.65], [4.408, 4.172, 10.52], [0.493, 5.216, 5.234], [4.028, 2.756, 12.874], [6.892, 3.44, 7.094], [1.189, 2.616, 16.33], [9.544, 8.254, 8.19], [1.056, 6.641, 5.859], [10.039, 6.499, 10.268], [9.778, 9.272, 10.632], [0.357, 1.243, 10.871], [3.296, 7.754, 7.838], [2.926, 1.389, 6.712], [8.011, 1.134, 6.973], [2.229, 7.53, 13.901], [9.539, 4.313, 13.643], [10.473, 7.84, 5.676], [5.292, 7.533, 5.941], [9.605, 1.288, 6.945], [10.063, 10.273, 6.564], [5.14, 0.614, 9.634], [0.107, 3.94, 6.226], [7.954, 8.522, 6.086], [10.096, 2.412, 5.837], [6.026, 6.822, 12.236], [3.23, 9.207, 19.816], [6.941, 5.814, 15.944], [1.872, 4.025, 21.95], [8.592, 0.524, 23.331], [1.737, 2.22, 18.148], [4.59, 7.53, 21.756], [3.345, 0.526, 23.341], [6.006, 2.276, 22.231], [4.274, 4.838, 15.387], [9.547, 9.873, 16.454], [9.905, 0.457, 19.605], [9.843, 4.028, 21.745], [0.416, 0.485, 17.858], [9.842, 0.527, 21.749], [4.641, 2.279, 23.707], [5.692, 5.797, 19.946], [4.591, 0.53, 21.753], [0.759, 5.776, 22.231], [9.583, 4.698, 12.095], [5.387, 4.219, 17.77], [8.485, 9.54, 20.136], [9.84, 7.527, 21.746], [1.871, 7.528, 21.951], [5.563, 0.245, 18.031], [9.889, 2.279, 23.705], [7.449, 9.277, 23.755], [7.448, 5.772, 23.76], [1.732, 9.246, 18.223], [6.006, 9.276, 22.233], [0.188, 6.024, 19.926], [2.556, 7.404, 18.282], [2.198, 2.276, 23.766], [9.443, 7.791, 19.613], [7.072, 0.421, 19.437], [8.489, 1.946, 19.803], [2.2, 9.277, 23.766], [7.934, 7.248, 18.596], [3.344, 7.526, 23.343], [7.121, 0.526, 21.94], [4.591, 4.034, 21.756], [1.871, 0.526, 21.953], [5.773, 9.483, 20.173], [0.758, 2.276, 22.235], [5.768, 2.045, 20.06], [4.335, 1.421, 14.404], [2.987, 4.057, 17.82], [9.89, 9.272, 23.706], [8.595, 7.522, 23.332], [9.443, 3.744, 19.692], [7.448, 2.274, 23.754], [4.168, 0.497, 19.63], [4.188, 7.422, 19.624], [0.757, 9.275, 22.234], [0.737, 7.087, 15.167], [7.121, 4.026, 21.941], [4.244, 9.951, 15.409], [3.231, 2.35, 19.712], [6.092, 2.386, 14.608], [7.118, 7.524, 21.947], [3.344, 4.026, 23.342], [9.89, 5.773, 23.702], [8.594, 4.023, 23.33], [5.274, 7.587, 17.852], [0.481, 3.905, 18.467], [4.641, 5.777, 23.717], [8.357, 0.168, 17.874], [2.198, 5.777, 23.762], [4.42, 3.977, 19.625], [0.632, 9.301, 20.065], [8.04, 4.549, 18.726], [4.643, 9.279, 23.712], [6.004, 5.774, 22.238], [3.112, 5.923, 12.874], [7.358, 1.876, 13.086], [5.97, 0.291, 13.245], [10.009, 0.857, 15.241], [7.964, 7.136, 14.904], [8.06, 3.682, 13.873], [3.147, 5.579, 19.876], [9.681, 5.741, 14.51], [1.597, 5.597, 18.457], [10.286, 8.434, 17.867], [5.554, 9.26, 16.69], [2.849, 0.438, 18.06], [1.327, 9.065, 15.923], [4.023, 2.318, 16.233], [5.964, 4.453, 14.377], [8.771, 0.682, 12.364], [2.059, 1.145, 14.426], [2.126, 9.615, 14.022], [6.719, 5.84, 17.996], [0.158, 3.174, 14.023], [0.587, 2.07, 20.066], [9.569, 8.265, 15.086]]}, "structure_after_r2SCAN": {"cell_angstrom": [10.5, 10.5, 29.0], "elements": "Si Si O O Si O Si O Si Si O O O O O O Si O O Si O O Si O O O O O Si O O O O Si O O Si Si O O Si O Si Si O O Si Si O O O O O O Si O O O O O O O Si O O Si O Si Si O O Si O O O Hf Hf O Hf Hf O Hf Hf O O O O O O Hf O O O O O O O O O Hf Hf O O O Hf Hf O O O Hf O O O O Hf O Hf O O Hf Hf O Hf Hf Hf Hf O O O O O Hf O Hf O O O O O Hf O O O Hf Mg Sn O O Sn O O O Sn O Sn O O O Mg O O Sn Sn O O O", "tags": "1010111100011110001000011011000000011001111000111010100111000110000100011122122211121221221112212221211211121222212111221211212111222211212111221111111111111111111111", "positions_angstrom": [[0.057, 5.136, 11.128], [3.743, 7.962, 6.274], [7.119, 8.707, 15.483], [6.683, 7.696, 8.168], [3.75, 3.821, 16.161], [1.363, 8.022, 9.507], [5.041, 9.687, 12.159], [2.716, 5.644, 9.359], [7.82, 4.75, 7.326], [2.595, 2.684, 7.603], [5.491, 1.182, 6.44], [0.473, 9.625, 12.665], [5.109, 8.131, 12.519], [3.535, 10.217, 12.521], [5.622, 9.941, 10.669], [7.615, 5.301, 8.845], [2.109, 6.927, 8.583], [10.08, 1.79, 8.439], [6.147, 6.74, 10.568], [6.416, 6.373, 9.053], [4.412, 10.348, 8.402], [3.906, 3.559, 7.922], [4.159, 0.345, 6.866], [7.396, 6.887, 12.805], [0.97, 5.877, 15.928], [9.396, 4.462, 7.163], [6.273, 2.678, 11.637], [4.202, 1.546, 10.459], [6.806, 7.455, 6.557], [1.114, 6.364, 7.451], [6.284, 1.548, 8.936], [2.072, 2.208, 9.039], [2.573, 7.153, 5.421], [4.028, 4.717, 9.043], [5.128, 5.672, 8.39], [0.439, 3.813, 10.211], [10.23, 7.981, 9.649], [6.64, 1.864, 7.371], [7.368, 5.939, 6.301], [1.094, 5.552, 12.38], [0.486, 1.804, 14.508], [5.098, 5.556, 12.767], [10.035, -0.089, 11.593], [9.496, 8.738, 6.629], [3.752, 9.564, 5.973], [1.523, 3.654, 6.93], [4.688, 2.804, 11.348], [0.567, 2.255, 9.674], [4.402, 4.145, 10.493], [0.493, 5.216, 5.234], [3.851, 2.769, 12.736], [6.892, 3.44, 7.094], [0.887, 2.567, 15.839], [9.544, 8.254, 8.19], [1.056, 6.641, 5.859], [10.073, 6.459, 10.269], [9.664, 9.198, 10.549], [0.335, 1.147, 10.846], [3.296, 7.754, 7.838], [2.926, 1.389, 6.712], [8.011, 1.134, 6.973], [2.337, 7.454, 13.669], [9.29, 4.107, 13.384], [10.473, 7.84, 5.676], [5.292, 7.533, 5.941], [9.605, 1.288, 6.945], [10.063, 10.273, 6.564], [5.163, 0.586, 9.609], [0.107, 3.94, 6.226], [7.954, 8.522, 6.086], [10.096, 2.412, 5.837], [5.933, 6.774, 12.148], [2.939, 9.086, 19.253], [6.634, 5.624, 15.559], [1.537, 3.902, 21.408], [8.256, 0.4, 22.79], [1.414, 2.094, 17.639], [4.255, 7.406, 21.214], [3.01, 0.403, 22.799], [5.671, 2.152, 21.689], [3.828, 4.739, 14.887], [9.322, 9.717, 15.929], [9.599, 0.316, 19.063], [9.507, 3.905, 21.204], [0.131, 0.381, 17.33], [9.506, 0.404, 21.207], [4.306, 2.156, 23.166], [5.348, 5.682, 19.458], [4.256, 0.406, 21.212], [0.423, 5.653, 21.689], [9.217, 4.617, 11.868], [4.987, 4.167, 17.267], [8.164, 9.408, 19.608], [9.504, 7.404, 21.204], [1.536, 7.405, 21.409], [5.283, 0.102, 17.477], [9.554, 2.155, 23.164], [7.114, 9.154, 23.213], [7.113, 5.648, 23.218], [1.442, 9.129, 17.65], [5.67, 9.153, 21.691], [-0.152, 5.9, 19.372], [2.201, 7.262, 17.795], [1.863, 2.153, 23.225], [9.121, 7.674, 19.09], [6.78, 0.302, 18.882], [8.18, 1.816, 19.288], [1.864, 9.153, 23.224], [7.658, 7.097, 18.007], [3.008, 7.403, 22.801], [6.785, 0.402, 21.398], [4.256, 3.91, 21.214], [1.536, 0.403, 21.411], [5.466, 9.378, 19.636], [0.423, 2.152, 21.693], [5.445, 1.912, 19.521], [4.118, 1.331, 14.145], [2.594, 4.01, 17.345], [9.555, 9.149, 23.164], [8.259, 7.399, 22.79], [9.118, 3.602, 19.16], [7.112, 2.15, 23.212], [3.872, 0.381, 19.079], [3.814, 7.282, 19.118], [0.422, 9.152, 21.692], [0.555, 6.832, 14.367], [6.786, 3.903, 21.399], [3.922, 9.799, 15.078], [2.906, 2.238, 19.183], [5.869, 2.249, 14.492], [6.782, 7.401, 21.406], [3.008, 3.902, 22.8], [9.554, 5.65, 23.161], [8.259, 3.9, 22.788], [4.941, 7.413, 17.357], [0.103, 3.812, 17.89], [4.305, 5.654, 23.176], [8.107, 0.041, 17.366], [1.862, 5.653, 23.22], [4.026, 3.881, 19.125], [0.321, 9.188, 19.555], [7.651, 4.41, 18.313], [4.307, 9.155, 23.17], [5.668, 5.65, 21.697], [3.125, 5.586, 13.127], [7.236, 1.663, 13.026], [5.868, 0.135, 13.21], [9.751, 0.754, 14.765], [7.828, 6.902, 14.675], [7.884, 3.436, 13.767], [2.77, 5.465, 19.383], [9.38, 5.47, 14.311], [1.207, 5.504, 17.848], [9.971, 8.345, 17.401], [5.321, 9.052, 16.221], [2.543, 0.337, 17.544], [1.084, 8.97, 15.531], [3.646, 2.246, 15.906], [5.838, 4.264, 14.139], [8.646, 0.554, 12.194], [1.878, 1.023, 14.074], [2.118, 9.471, 13.792], [6.366, 5.706, 17.576], [-0.031, 2.984, 13.504], [0.26, 1.968, 19.526], [9.42, 8.046, 14.658]]}, "run_times": ["melt and quench of 2 cells with the learned potential PET-MAD, 64 runs (166 atoms): 2,126 to 6,181 s each on 4 vCPUs (AMD EPYC, Intel Xeon).", "r²SCAN relaxation, 127 runs (166 atoms): 137 to 1,280 s each on 16 vCPUs (AMD EPYC, Intel Xeon).", "HSE06 single point, 4 runs (166 atoms): 487 to 764 s each on 16 vCPUs (AMD EPYC, Intel Xeon)."]}